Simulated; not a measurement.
{"fragment": "Mo(HF)(NH)F3", "formula": "MoH2NF4", "face": "β-Mo₂N(001)", "about": "Part of a network of reactions for the thermal atomic layer deposition of Mo2N on itself. The slab was cut from the crystal at rev-vdW-DF2's lattice (a = 4.244, c = 7.987 Å), and is 10.3 Å thick, with its lowest 67% of atoms held and Mo and N outermost. In rev-vdW-DF2 it had the lowest surface energy of 12 endings with the film's own formula, of 8 low-index faces that aren't polar, each in its smallest cell. In rev-vdW-DF2's tests of this slab with Cl, CO and an adatom, a finer k-mesh than the energies' moved an energy of adsorption by up to 0.03 eV (1.3%), a wider cell (where the site was the same) by 0.01 eV (0.4%), and more held layers by 0.01 eV (0.6%), where the percentages are of those energies' mean size. In rev-vdW-DF2 3.5% of the bulk crystal's phonon modes are imaginary, down to 125i cm⁻¹, so it may distort, though this slab didn't. By that functional's static energies this ending would take up more N wherever the film is stable, so a lone fragment here binds to a face that would probably be partly covered. Vibrations are taken on a rigid slab, so by the reduced mass the stretch of a bond to one of its N, other than H's, can be a quarter or more too low. The film is taken to be this form of the crystal, though it may grow in another, or be amorphous.", "method": "Plane-wave PAW DFT. rev-vdW-DF2 made the structures and vibrations, from starts that learned potentials proposed, and r²SCAN+rVV10, optB88-vdW and RPBE are single points on those structures. optB88-vdW is close kin to rev-vdW-DF2, so their agreement shows little, and RPBE has no dispersion, so it binds large fragments too weakly. A star marks what is adsorbed. Each fragment is alone in its cell on a clean face, where a film that grows is crowded and rough. Energies are electronic, with no zero-point energy unless they say so. The slab is Mo72N36, with its lowest 72 atoms held, in a cell of 1.08 nm² by 27.5 Å, with a dipole correction. Its k-mesh is 2×2 shifted for structures and 3×3 shifted for energies, which are extrapolated from a Gaussian smearing of 0.2 eV. Each energy had a search for lower electronic states. rev-vdW-DF2's also tested for a magnet, and the other methods have spin only where it found one. Free molecules and solids were relaxed in rev-vdW-DF2 too, in cells and meshes of their own, and each method has one cutoff for them and the slab. Atoms count as bonded within 1.22 times the sum of their covalent radii plus 0.1 Å, and hollows of different stacking aren't told apart. Wavenumbers are with the slab held still, so by the reduced mass the stretch of a bond to one of its atoms is too low, by up to about half where that atom is much the lighter.", "search": "The learned potential PET-MAD relaxed 112 starts, which were made by docking it at random sites. It then tried 96 changes to the lowest. Another learned potential relaxed 144 more starts. DFT relaxed 2 of the proposed structures.", "known_errors": ["Against 9 binding energies of H, O and small molecules on Ru, Rh and Ir, derived from measurements, the mean absolute error was 0.33 eV (29% of the mean size) in rev-vdW-DF2, 0.49 (43%) in r²SCAN+rVV10, 0.33 (29%) in optB88-vdW and 0.29 (25%) in RPBE. In rev-vdW-DF2, all of them were too strong. RPBE's error is mostly that of NH₃ and two alkanes, which it binds too weakly or not at all. In rev-vdW-DF2, 7 differences between them of over 0.2 eV (0.61 on average) were 25% off, and 100% had the right sign. So rev-vdW-DF2 missed our pass mark (0.2 eV and 25%, with differences under 50% off and 85% right in sign). Trends between faces are barely tested. No measured case had a halogen, a precursor or a large ligand, or was on Mo or a compound.", "In all 26 whole reactions that were checked against tabulated enthalpies (of metal halides, carbonyls and RuO₄), all four methods put the way from the gaseous precursor to the film too far uphill, by a mean 1.6 to 1.9 eV a molecule (47% to 57% of the mean size). Their spread doesn't show this error, and how it's shared among the steps is unknown.", "A random 75 early fragments were searched again, about three times as hard and from another seed. In rev-vdW-DF2 that found a state over 0.1 eV lower (3% of a mean formation energy) in 6 of them, by at most 0.8 eV. The larger ones among them had had about 50 to 65 starts on PET-MAD, where later ones have 112."], "first_starts_that_became_something_else_on_PET-MAD": {"Mo(NH)F3* + HF*": 19, "Mo(NH2)F3* + F*": 8, "Mo(NH2)F4*": 7, "Mo(NH)F2* + HF* + F*": 6, "others": 13}, "formation_energy_eV": {"reaction": "Mo(solid) + 4 HF(g) + NH3(g) → Mo(HF)(NH)F3* + 2.5 H2(g)", "rev-vdW-DF2": -5.09, "r²SCAN+rVV10": -5.74, "optB88-vdW": -5.48, "RPBE": -3.41, "range": "2.33 eV, 47% of their mean size (0.65 eV without RPBE)", "signs": "agree"}, "in_rev-vdW-DF2": {"bonded": "Mo to 4 Mo; F to 1 Mo (×3); N to 1 Mo", "bonds_to_the_slab_Å": {"Mo1–Mo(s)": [2.78, 2.78, 2.78, 2.93], "F4–Mo(s)": [2.11], "F5–Mo(s)": [2.11], "F6–Mo(s)": [2.17], "N7–Mo(s)": [2.04]}, "own_bonds_Å": {"Mo1–F2": 2.49, "F2–H3": 0.95, "Mo1–F4": 2.03, "Mo1–F5": 2.03, "Mo1–F6": 2.13, "Mo1–N7": 1.85, "N7–H8": 1.02}, "bader_charge_e": -1.31, "bader_charges_e": {"Mo1": 1.5, "F2": -0.71, "H3": 0.72, "F4": -0.68, "F5": -0.68, "F6": -0.72, "N7": -1.12, "H8": 0.38}, "work_function_eV": {"clean": 4.15, "with_it": 4.12}, "d_band_centre_of_the_bonded_atoms_when_clean_eV": -0.3, "largest_move_of_a_slab_atom_Å": 0.12, "wavenumbers_cm-1": "64 86 114 118 153 158 203 213 222 261 302 327 341 378 464 466 479 496 511 681 727 769 3385 3560", "poses_and_their_eV_above_it_on_the_structures_mesh": [["Mo to 4 Mo; F to 1 Mo (×3); N to 1 Mo", 0.0], ["Mo to 4 Mo; F to 1 Mo (×3); N to 1 Mo", 0.18]], "structure_Å": "Mo1 0.00 0.00 1.68; F2 -0.56 -0.56 4.04; H3 -1.18 -1.17 3.65; F4 -1.55 1.30 1.90; F5 1.29 -1.56 1.90; F6 -1.50 -1.49 1.91; N7 1.31 1.30 1.79; H8 1.81 1.78 2.55; Mo(s) 1.42 1.42 -0.24; Mo(s) -1.56 -1.55 -0.25; Mo(s) 1.35 -1.52 -0.22; Mo(s) -1.52 1.36 -0.21"}, "run_times": ["a search for a fragment's poses with the learned potential PET-MAD (116 atoms): 1,214 s on 16 vCPUs (AMD EPYC).", "relaxations with a learned potential, and not DFT (116 atoms): 27 s on one shared H100.", "rev-vdW-DF2 relaxation of a slab, 3 runs (108 to 116 atoms): 56 to 329 s each on 16 vCPUs (AMD EPYC).", "rev-vdW-DF2 single point on a slab, with a search for lower electronic states, 3 runs (108 to 116 atoms): 31 to 1,487 s each on 16 vCPUs (AMD EPYC, Intel Xeon).", "r²SCAN+rVV10 single point on a slab, with a search for lower electronic states, 2 runs (108 to 116 atoms): 227 to 439 s each on 16 vCPUs (AMD EPYC).", "optB88-vdW single point on a slab, with a search for lower electronic states, 2 runs (108 to 116 atoms): 95 to 118 s each on 16 vCPUs (AMD EPYC, Intel Xeon).", "RPBE single point on a slab, with a search for lower electronic states, 2 runs (108 to 116 atoms): 71 to 122 s each on 16 vCPUs (AMD EPYC, Intel Xeon).", "rev-vdW-DF2 force constants of an adsorbate by finite differences in the DFT code, 2 runs (116 atoms): 669 to 937 s each on 16 vCPUs (AMD EPYC, Intel Xeon)."]}